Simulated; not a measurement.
{"material": "amorphous Ti₆₂Hf₃₈ oxide", "family": "optical oxide films and glasses", "design": {"base": "Ti", "second": "Hf", "second_percent": 38, "third": null, "third_percent": 0, "fourth": null, "fourth_percent": 0}, "nominal_atomic_percent": {"Hf": 12.67, "O": 66.67, "Ti": 20.67}, "method": "One cell of this glass, which learned potentials quenched from the melt and DFT then relaxed. One cell's values scatter about the glass's. Springs kept the hot anions from pairing. So fast a quench leaves more disorder than a real glass has, and the composition may really crystallise or unmix. VASP then calculated the cells in r²SCAN+rVV10 at one k-point, without spin. A cell counts as relaxed if no force is over 0.15 eV/Å. A learned potential proposes how the ions follow a strain or a field, and directions in which it slides are pinned. That can leave one cell's modulus a fifth too high. The moduli are Voigt's averages, an upper bound. Neighbours are counted within 1.32 times the cation's usual distance to its three nearest anions, and their means are over the cations. The mean bond length averages each kind of bond's median. The formation energy is from the elements' crystals and molecules, whose runs had their own cutoff and k-meshes, with no correction. The electrons' responses are plain r²SCAN's. The spectrum is of independent electrons on a finer mesh, with the empty bands raised by HSE06's shift. Tauc's line is fitted where α is 30,000 to 200,000 per cm, and no gap is given where it ends well below the cells' lowest transitions. The index is at 633 nm, from ε∞ in a finite field, with that spectrum's dispersion.", "check_against_measurements": {"summary": "Against measurements on dense films and bulk glasses of oxides and oxynitrides, this method's mean error, and its root-mean-square error in a change, were: density 1% low and 5% (45 cases); Young's modulus 18% low and 21% (29 cases); index 1% high and 3% (34 cases); dielectric constant κ 3% low and 37% (76 cases); Tauc gap 13% low and 23% (31 cases, and 1 with no value). Over amorphous materials of all sorts, they were 1% high and 2% for 50 bond lengths, and 1% high and 13% for 53 coordination numbers. No formation energy or thermal conductivity was compared.", "properties": {"density": {"bar": "met", "least_change_taken_as_resolved": "12%"}, "Young's modulus": {"bar": "missed, with an error in a change of 21% (23% among films), against a bar of 11% and 64% for predicting no change", "least_change_taken_as_resolved": "26%"}, "refractive index": {"bar": "missed, with an error in a change of 4.1% among films, against a bar of 3.5% and 19% for predicting no change", "least_change_taken_as_resolved": "7%"}, "dielectric constant κ": {"bar": "missed, with an error in a change of 37% (45% among films), against a bar of 15% and 90% for predicting no change", "least_change_taken_as_resolved": "57%"}, "Tauc gap": {"bar": "missed, with an error in a change of 23%, against a bar of 9% and 39% for predicting no change", "least_change_taken_as_resolved": "26%"}, "mean bond length": {"bar": "missed, with an error in a change of 2.7% among films, against a bar of 2% and 22% for predicting no change", "least_change_taken_as_resolved": "4%"}, "mean coordination number": {"bar": "missed, with an error in a change of 13% (15% among films), against a bar of 10% and 69% for predicting no change", "least_change_taken_as_resolved": "17%"}}}, "atoms_in_the_cell": {"Hf": 13, "O": 68, "Ti": 21}, "density_g_per_cm3": 6.081, "youngs_modulus_gpa": 118.964, "mean_coordination": 5.853, "mean_bond_length_angstrom": 2.006, "formation_energy_ev_per_atom": -3.442, "static_dielectric_constant": 22.599, "refractive_index": 2.272, "tauc_gap_ev": 4.101, "bulk_modulus_gpa": 97.4, "shear_modulus_gpa": 45.881, "electronic_dielectric_constant": 4.91, "hse06_gap_between_levels_at_gamma_ev": 4.072, "failures": [], "structure_from_the_learned_potential": {"cubic_cell_side_angstrom": 10.674, "positions_angstrom": {"Hf": [[6.301, 4.603, 0.627], [0.17, 6.245, 1.211], [7.799, 9.525, 8.411], [5.113, 0.45, 7.146], [7.374, 4.168, 6.137], [1.508, 10.23, 3.779], [3.233, 7.567, 1.588], [5.856, 5.605, 3.571], [10.533, 4.912, 7.301], [9.688, 1.893, 7.158], [4.138, 5.344, 6.436], [6.233, 8.524, 5.593], [3.525, 10.033, 9.606]], "O": [[6.824, 7.767, 7.457], [0.779, 0.973, 7.732], [2.291, 3.234, 9.11], [4.475, 9.108, 1.975], [1.173, 3.434, 3.434], [3.935, 0.726, 0.314], [0.851, 0.679, 2.06], [0.644, 7.888, 0.124], [9.257, 5.788, 10.617], [2.128, 8.679, 8.195], [3.193, 0.565, 7.892], [7.305, 2.44, 4.393], [8.193, 8.299, 4.913], [2.416, 8.436, 4.419], [4.507, 6.269, 2.311], [9.953, 2.054, 0.331], [2.096, 1.266, 4.719], [5.921, 2.526, 0.223], [0.857, 6.079, 8.482], [4.202, 4.121, 0.496], [9.534, 9.834, 0.625], [6.224, 9.562, 3.901], [8.158, 3.708, 1.198], [6.893, 10.206, 6.697], [8.59, 5.527, 7.385], [6.118, 3.774, 2.594], [0.455, 4.218, 0.695], [9.619, 2.593, 3.043], [3.019, 5.141, 4.611], [1.352, 10.328, 9.905], [9.365, 0.434, 5.883], [5.248, 6.78, 5.206], [5.192, 2.198, 8.203], [10.505, 7.408, 4.669], [1.94, 9.186, 2.035], [3.783, 2.909, 3.273], [2.251, 5.983, 0.215], [6.982, 8.922, 1.1], [5.38, 1.196, 2.558], [1.655, 6.579, 2.66], [7.789, 0.88, 1.739], [3.44, 8.138, 10.316], [3.266, 3.393, 6.45], [5.513, 4.143, 5.136], [7.302, 0.655, 9.61], [5.326, 9.881, 8.811], [7.684, 2.503, 7.429], [2.338, 2.606, 1.137], [9.916, 5.347, 3.011], [8.16, 7.905, 9.549], [7.776, 5.583, 4.595], [2.606, 6.86, 6.313], [9.446, 0.188, 8.782], [4.82, 1.367, 5.386], [7.087, 6.153, 1.993], [1.017, 9.648, 6.118], [0.544, 5.226, 5.371], [7.431, 4.08, 9.571], [9.623, 8.889, 7.408], [9.92, 3.496, 8.7], [4.367, 9.33, 6.224], [9.316, 3.532, 5.762], [6.053, 5.196, 7.411], [10.318, 9.856, 3.808], [0.788, 3.072, 6.738], [9.307, 7.532, 2.011], [3.627, 5.904, 8.388], [6.394, 6.336, 10.208]], "Ti": [[6.654, 2.369, 9.122], [9.339, 3.99, 10.394], [2.379, 6.895, 9.132], [7.783, 7.429, 0.695], [7.831, 2.487, 2.57], [2.439, 4.091, 0.034], [2.657, 8.672, 6.293], [8.786, 0.653, 0.142], [0.677, 9.595, 0.734], [10.268, 4.036, 4.177], [2.263, 2.266, 7.627], [9.025, 6.947, 3.793], [4.346, 2.177, 1.249], [9.718, 9.376, 5.46], [0.543, 2.383, 1.793], [5.943, 10.016, 2.244], [7.211, 6.318, 8.485], [1.743, 6.504, 4.517], [2.601, 3.012, 4.598], [0.446, 9.908, 8.102], [5.456, 2.368, 4.117]]}}, "structure_relaxed_by_dft": {"cubic_cell_side_angstrom": 10.642, "positions_angstrom": {"Hf": [[6.17, 4.664, 0.706], [0.223, 6.208, 1.218], [7.664, 9.519, 8.428], [5.122, 0.509, 7.114], [7.325, 4.169, 6.148], [1.521, 10.203, 3.725], [3.315, 7.497, 1.571], [5.833, 5.615, 3.586], [10.473, 4.864, 7.27], [9.601, 1.845, 7.178], [4.111, 5.338, 6.423], [6.239, 8.541, 5.574], [3.533, 9.969, 9.54]], "O": [[6.776, 7.774, 7.44], [0.759, 0.934, 7.728], [2.203, 3.194, 9.039], [4.568, 8.941, 2.138], [1.16, 3.405, 3.393], [3.982, 0.641, 0.327], [0.786, 0.655, 2.046], [0.712, 7.83, 0.083], [9.251, 5.811, 10.598], [2.154, 8.635, 8.171], [3.194, 0.539, 7.853], [7.273, 2.419, 4.371], [8.172, 8.223, 4.896], [2.406, 8.425, 4.398], [4.63, 6.058, 2.032], [9.845, 2.067, 0.33], [2.092, 1.274, 4.687], [5.949, 2.541, 0.318], [0.834, 6.046, 8.439], [4.163, 4.025, 0.393], [9.531, 9.77, 0.561], [6.346, 9.681, 3.927], [8.09, 3.797, 1.232], [6.891, 10.223, 6.671], [8.544, 5.526, 7.371], [6.101, 3.786, 2.633], [0.433, 4.18, 0.701], [9.577, 2.593, 3.028], [3.07, 5.18, 4.533], [1.377, 10.287, 9.875], [9.353, 0.425, 5.839], [5.234, 6.818, 5.147], [5.118, 2.214, 8.255], [10.466, 7.312, 4.677], [2.034, 9.187, 1.986], [3.773, 2.924, 3.22], [2.242, 5.91, 0.214], [7.011, 8.96, 1.069], [5.335, 1.183, 2.571], [1.713, 6.591, 2.636], [7.751, 0.867, 1.743], [3.48, 8.091, 10.295], [3.188, 3.448, 6.426], [5.473, 4.148, 5.142], [7.233, 0.684, 9.609], [5.362, 9.835, 8.764], [7.59, 2.489, 7.419], [2.313, 2.546, 1.11], [9.922, 5.321, 3.002], [8.15, 7.879, 9.501], [7.746, 5.512, 4.582], [2.601, 6.857, 6.273], [9.351, 0.213, 8.728], [4.735, 1.458, 5.409], [7.156, 6.259, 2.114], [1.013, 9.597, 6.117], [0.609, 5.129, 5.36], [7.354, 4.135, 9.566], [9.582, 8.859, 7.389], [9.832, 3.485, 8.678], [4.38, 9.363, 6.167], [9.258, 3.527, 5.774], [6.003, 5.226, 7.392], [10.319, 9.742, 3.787], [0.721, 3.007, 6.72], [9.381, 7.538, 1.999], [3.577, 5.869, 8.368], [6.414, 6.37, 10.247]], "Ti": [[6.597, 2.408, 9.149], [9.239, 4.017, 10.371], [2.332, 6.863, 9.119], [7.828, 7.448, 0.708], [7.788, 2.498, 2.541], [2.389, 4.027, 10.638], [2.675, 8.677, 6.266], [8.743, 0.625, 0.146], [0.712, 9.533, 0.719], [10.222, 4.0, 4.188], [2.218, 2.227, 7.558], [8.976, 6.891, 3.741], [4.311, 2.136, 1.24], [9.684, 9.328, 5.447], [0.512, 2.374, 1.775], [5.976, 10.003, 2.264], [7.189, 6.32, 8.486], [1.734, 6.509, 4.511], [2.594, 3.031, 4.552], [0.429, 9.836, 8.066], [5.44, 2.379, 4.105]]}}, "run_times": ["melt and quench on the learned potential PET-MAD-S 1.6 (with VASP's single points, to correct its pressure), 6 runs (99 to 102 atoms): 6,796 to 10,091 s each on 4 vCPUs (AMD EPYC, Intel Xeon).", "r²SCAN+rVV10 relaxation in VASP, 6 runs (99 to 102 atoms): 483 to 1,843 s each on 16 vCPUs (AMD EPYC, Intel Xeon).", "r²SCAN response to a field in VASP, 4 runs (102 atoms): 914 to 2,208 s each on 16 vCPUs (AMD EPYC, Intel Xeon).", "r²SCAN+rVV10 force constants in VASP, 4 runs (102 atoms): 738 to 1,289 s each on 16 vCPUs (AMD EPYC, Intel Xeon).", "r²SCAN+rVV10 elastic constants in VASP, 6 runs (99 to 102 atoms): 1,223 to 3,535 s each on 16 vCPUs (AMD EPYC, Intel Xeon).", "HSE06 levels in VASP, 4 runs (102 atoms): 169 to 310 s each on 16 vCPUs (AMD EPYC, Intel Xeon).", "r²SCAN optical spectrum in VASP, 4 runs (102 atoms): 842 to 1,036 s each on 16 vCPUs (AMD EPYC, Intel Xeon)."]}